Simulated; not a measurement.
{"formula": "La3CBr5", "space_group": "C2/c", "property": "Bader charges", "method": {"name": "r²SCAN+rVV10, with Bader's analysis of the density", "program": "our DFT code", "known_error": "In our tests on over 100 crystals, our DFT code's and VASP's mean charges of an element differed by 0.01 e in the median, and by about 0.3 e at most, in perchlorates, where our DFT code's match a calculation with all the electrons."}, "notes": ["A Bader charge is not an oxidation state: in a salt it's usually smaller, and in an alloy it also counts how the atoms share the space.", "Our own script averages the atoms' charges, and gives any maximum of the density on a bond between two like atoms of a non-metal or metalloid to those atoms.", "The remaining notes are on the crystal's structure and ground state.", "The gap of a halide in r²SCAN+rVV10 is typically 25 to 35% too narrow, by our tests."], "caution": "The crystal's structure or ground state is in some doubt; see the notes after the results.", "structure": {"cell": {"a": 14.189, "b": 10.874, "c": 14.583, "beta": 106.74}, "sites": [["La", "8f", 0.1398, 0.477, 0.4059], ["La", "8f", 0.1488, 0.1388, 0.1749], ["La", "8f", 0.1516, 0.1671, 0.9124], ["C", "8f", 0.2463, 0.359, 0.9208], ["Br", "4a", 0, 0, 0], ["Br", "4e", 0, 0.3032, 0.25], ["Br", "4e", 0, 0.642, 0.25], ["Br", "4e", 0, 0.9777, 0.25], ["Br", "8f", 0.0396, 0.3411, 0.019], ["Br", "8f", 0.2281, 0.1107, 0.4068], ["Br", "8f", 0.2392, 0.1231, 0.728]], "relaxed_in": "r²SCAN+rVV10", "starting_structure": "a calculated one from the Materials Project"}, "values": {"mean_charges_e": {"La": 1.85, "C": -1.83, "Br": -0.74}, "mean_basin_volumes_Å3": {"La": 22.3, "C": 19.0, "Br": 36.4}}, "ground_state": {"method": "r²SCAN+rVV10", "program": "our DFT code", "energy_above_hull_meV_per_atom": 0, "magnetic_order": "none"}, "notes_on_the_results": {"notes": ["The remaining notes are on the crystal's structure and ground state.", "Learned potentials relaxed some other structures of this formula and put them higher, and DFT didn't calculate them, so one may still be lower."]}, "run_times": {"this_property": ["Our DFT code, r²SCAN+rVV10 single point with Bader charges (36 atoms, 48 k-points): 59 s on 16 vCPUs (AMD EPYC)."]}}